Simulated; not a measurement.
{"formula": "Sr(OH)2·H2O", "space_group": "Pmc2_1", "property": "refractive index and optical absorption", "method": {"name": "r²SCAN+rVV10 by independent particles, moved to HSE06's gap, without excitons, local fields, phonons or spin–orbit coupling", "program": "dft", "known_error": "In our tests on 54 crystals with direct gaps over 1.2 eV, it missed the refractive index measured below the gap by 3% on average, while Abbe numbers were about a quarter too high, and absorption near the edge was often only half the measured."}, "notes": ["Local fields would lower the index and the absorption most for light polarised perpendicular to its layers. In our tests on four layered semiconductors, that index less the one within the layers was 0.2 to 0.6 too high, so a large birefringence may be half the real one, and a small one many times too small or of the wrong sign.", "The onsets share the error of HSE06's gap. In our tests on 19 crystals other than halides to which it gave over 6 eV, HSE06 missed the measured gap, mostly an edge of absorption, by 0.65 eV on average, and was usually too narrow.", "The remaining notes are on the crystal's structure and ground state.", "The gap in r²SCAN+rVV10 is typically 20 to 30% too narrow, by our tests."], "caution": "The crystal's structure or ground state is in some doubt; see the notes after the results.", "values": {"refractive_index_at_long_wavelengths": 1.59, "electronic_permittivity": 2.53, "refractive_index_at_589_nm": 1.6, "refractive_index_at_589_nm_by_polarisation": {"along a": 1.61, "along b": 1.61, "along c": 1.59}, "birefringence_at_long_wavelengths": 0.027, "birefringence_at_589_nm": 0.028, "abbe_number": 71, "onset_of_direct_absorption_at_1_per_μm_eV": 6.46, "onset_above_band_gap_eV": 0.13, "onset_of_direct_absorption_at_10_per_μm_eV": 7.71, "direct_absorption_at_589_nm_per_μm": 0, "efficiency_of_an_ideal_solar_cell_0.5_μm_thick_by_direct_absorption_percent": 0.0}, "structure": {"cell": {"a": 3.646, "b": 6.117, "c": 6.578}, "sites": [["Sr", "2a", 0, 0.1317, 0], ["O", "2a", 0, 0.2837, 0.3767], ["O", "2b", 0.5, 0.0632, 0.7162], ["O", "2b", 0.5, 0.4426, 0.011], ["H", "2b", 0.5, 0.2029, 0.648], ["H", "2b", 0.5, 0.4696, 0.1556], ["H", "4c", 0.2091, 0.3766, 0.4245]], "relaxed_in": "r²SCAN+rVV10", "starting_structure": "a calculated one from the Materials Project"}, "ground_state": {"method": "r²SCAN+rVV10", "program": "dft", "energy_above_hull_meV_per_atom": 0, "magnetic_order": "none"}, "notes_on_the_results": {"notes": ["Every transition is moved up by 1.32 eV, which makes the least direct gap 6.36 eV, as in HSE06. The band gap in HSE06 is 6.33 eV, and without phonons nothing is absorbed between the two.", "The transition across r²SCAN+rVV10's least direct gap, at Γ, is weak: its Kane energy 2|p|²/m is 0.60 eV, as a mean over polarisations (0.00 along a, 0.00 along b and 1.8 along c). The first transition at that point whose mean Kane energy is 1 eV or more lies 0.08 eV higher.", "Some polarisation reaches 1 per μm at 6.40 eV, and at 6.72 eV all of them do, a spread of 0.31 eV. By axis, it is first reached at 6.45 eV along a, 6.72 eV along b and 6.40 eV along c.", "Up to 13 eV, the mean ε₂, smoothed, has peaks of 3.1 at 10.8 eV and 3.2 at 12.3 eV.", "The remaining notes are on the crystal's structure and ground state.", "Learned potentials relaxed some other structures of this formula and put them higher, and DFT didn't calculate them, so one may still be lower."]}, "run_times": {"this_property": ["HSE06 single point with band energies (16 atoms, 45 k-points, bands at 7 k-points): 11 s on 16 vCPUs (AMD EPYC).", "r²SCAN+rVV10 single point with independent-particle optics, 2 runs (16 atoms, 128 k-points): 12 s (1 k-point for the optics, 36 empty bands) and 68 s (48 empty bands) on 4 vCPUs (AMD EPYC).", "Together these used 8.3 vCPU-minutes."]}}